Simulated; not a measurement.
{"formula": "Cd4Te3Se", "space_group": "R3m", "property": "point defect", "of": {"defect": "Eu on Cd's site", "site": ["Cd", "3a", 0, 0, 0.7424]}, "method": {"name": "HSE06 supercell at one k-point, with the atoms held where r²SCAN+rVV10 left them after a search in PBEsol, and corrected for its size", "program": "VASP 6.6.1, with our DFT code for the band gap and the permittivities, and pydefect 0.10.1 for the correction", "known_error": "Levels of a 4f shell weren't checked against measurement, but in r²SCAN Eu's lay 1.1 and 2.9 eV nearer the valence band, in two crystals, than an empirical model of spectra puts them."}, "notes": ["Each charge's spin was set by Hund's rule. Only the nearest neighbours are listed, so longer bonds may be left out.", "The remaining notes are on the crystal's structure and ground state.", "Without spin–orbit coupling, a narrow gap in r²SCAN+rVV10 of a compound of Sb, Te, Hg or Tl can be too wide as well as too narrow.", "With spin–orbit coupling a gap in r²SCAN+rVV10 is usually too narrow, so it needn't be nearer the real one than the gap without."], "structure": {"cell": {"a": 4.536, "c": 44.43}, "sites": [["Cd", "3a", 0, 0, 0], ["Cd", "3a", 0, 0, 0.2473], ["Cd", "3a", 0, 0, 0.4948], ["Cd", "3a", 0, 0, 0.7424], ["Te", "3a", 0, 0, 0.184], ["Te", "3a", 0, 0, 0.4315], ["Te", "3a", 0, 0, 0.9364], ["Se", "3a", 0, 0, 0.6829]], "relaxed_in": "r²SCAN+rVV10", "starting_structure": "a calculated one from the Alexandria database"}, "values": {"host_band_gap_eV": 1.19, "stable_charges": [0], "transition_levels": []}, "ground_state": {"method": "r²SCAN+rVV10", "program": "our DFT code", "energy_above_hull_meV_per_atom": 14, "magnetic_order": "none"}, "notes_on_the_results": {"notes": ["Charges from +1 to −1 were calculated, in a supercell of 56 atoms whose images lie 12.0 Å apart. There, at one mean-value k-point, away from Γ, VASP relaxed ten defect structures with PBEsol, and then, with r²SCAN+rVV10, the best at each charge that the defect held. A relaxation stops, often at its first step in the second functional, once it is predicted to gain under 4 meV more in the first or 8 meV in the second, and that gain is counted. One that runs out of steps may have up to 50 meV left. The size correction (after Kumagai and Oba) uses a static permittivity of 10.5 to 10.6 by axis. Of two sites it is on the one that is lowest at a charge of +1, by 0.17 eV in PBEsol. Its other charges were started only there, and on another site its levels may differ. Of the four sites that Cd has, only three were calculated.", "VASP then ran HSE06 on one of the defect's structures and on the perfect cell, with the atoms held. Those are the states that were stable in r²SCAN or might become so, and the hybrid hasn't tested any other charge. The valence-band top is the perfect cell's highest level, moved by r²SCAN's step from its k-point to the true top, and the gap of 1.2 eV is HSE06's by our DFT code. These values leave out spin–orbit coupling, which narrows the ground state's gap by 0.26 eV.", "The defect is neutral at every Fermi level, with no level found in the gap. No positive state was found to be stable in the gap. No negative state was found to be stable in the gap.", "Counting from the valence-band top, the study from r²SCAN+rVV10's energies, in the same gap, has no level in the gap.", "At a charge of 0, with seven unpaired electrons and 99% of the atoms' spin on one Eu, it has 1 Se at 2.83 Å and 3 Te at 3.05 Å, where Cd had 1 Se at 2.64 Å and 3 Te at 2.80 Å.", "It didn't settle on every site, so a lower one may have been missed. Where Eu has a partly filled d or f shell, its levels are less sure, since its structures and spins are r²SCAN's, and a hybrid too can misplace such a shell. Spin–orbit coupling is left out, though it is strong in the f shell of Eu.", "The remaining notes are on the crystal's structure and ground state.", "Another structure of this formula, one from the Materials Project in space group Pmm2, lies 6 meV per atom below the crystal."]}, "run_times": {"this_property": ["Our DFT code, r²SCAN single point, 2 runs (8 atoms): 11 s (49 k-points) and 16 s (128 k-points) on 4 vCPUs (AMD EPYC).", "Our DFT code, r²SCAN single point with band energies, 3 runs (8 atoms, 100 k-points): from 12 s (bands at 3 k-points) to 24 s (bands at 59 k-points) on 4 vCPUs, summing to 59 s.", "Our DFT code, HSE06 single point (8 atoms, 100 k-points): 95 s on 16 vCPUs (AMD EPYC).", "Our DFT code, r²SCAN DFPT Γ-point phonons, permittivity and Born charges with their ground state (8 atoms, 100 k-points, 675-point k-mesh for the density and further k-points of its own for the field's response): 1.9 min on 16 vCPUs (AMD EPYC).", "pydefect, finite-size charge corrections, 9 runs: 2 to 3 s each on 4 vCPUs, summing to 22 s.", "Its runs, timed or not, include those on the perfect crystal, and the semilocal search for the defect's structures."]}}